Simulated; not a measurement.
{"formula": "CrP4", "space_group": "C2/m", "property": "magnetic moments under pressure", "method": {"name": "r²SCAN, from cells of slightly less and more volume with the shape and atoms relaxed, at 0 K", "program": "dft", "known_error": "In our tests of r²SCAN on three strongly magnetic metals, the net moment's fall with pressure was within 12% of the measured one in two of them, but three times too small in YFe₂, and in 29 crystals whose d ln m/d ln V was 1 or more, another meta-GGA found no magnetic order in half, and typically differed by a factor of two in the rest."}, "notes": ["The remaining notes are on the crystal's structure and ground state.", "r²SCAN puts the magnetic metals Cr, Fe and Co too low in energy beside many of their compounds, so one that has been made can seem unstable, most of all where that element is among its competing phases.", "r²SCAN can give a metal moments that are too large, or that the real one lacks, and can choose the wrong order."], "caution": "The crystal's structure or ground state is in some doubt; see the notes after the results.", "values": {"log_moment_slope_with_log_volume": 1.59, "hydrostatic_bulk_modulus_GPa": 97.7}, "measured": ["Measured on CrP4 (C2/c): bulk modulus 132.3 GPa (powder, X-ray diffraction in a diamond anvil cell)."], "structure": {"cell": {"a": 9.699, "b": 3.61, "c": 4.85, "beta": 107.51}, "sites": [["Cr", "2a", 0, 0, 0], ["P", "4i", 0.2287, 0, 0.3439], ["P", "4i", 0.4379, 0, 0.2635]], "relaxed_in": "r²SCAN", "starting_structure": "a calculated one from the Alexandria database"}, "ground_state": {"method": "r²SCAN", "program": "dft", "energy_above_hull_meV_per_atom": 10, "magnetic_order": "antiferromagnetic", "kind_of_order_is_decided_in_this_method": false}, "notes_on_the_results": {"notes": ["With 2% less and more volume (steps of 0.02 in ln V), and the shape and atoms relaxed, in the same magnetic order, the pressure changes by +2.03 and −1.87 GPa, which is a bulk modulus of 97.7 GPa. Each 1% of volume changes a by 0.21%, b by 0.57% and c by 0.17%, and the angles too.", "The integral of the spin density's size, which is 0.56 μB per atom, changes by −3.29% when squeezed and by +3.05% when stretched, so d ln m/d ln V is 1.59.", "The remaining notes are on the crystal's structure and ground state.", "The crystal's relaxation began in space group P-1 with 10 atoms in the primitive cell, and ended within 0.03 Å of the higher symmetry of space group C2/m.", "The crystal lies 10 meV per atom above another structure of this formula, one built by analogy with a form of MnP₄, in space group C2/c.", "The magnetic order is undecided, since the lowest states are too close to rank with confidence.", "Against the structure on which the magnetic orders were first compared, the lowest one's relaxation strains the crystal by up to 3.1% and shifts atoms by up to 0.06 Å."]}, "run_times": {"this_property": ["r²SCAN relaxation in a fixed cell, 11 runs (20 atoms, 280 k-points, spin-polarised): from 55 s (2 steps) to 96 s (4 steps) on 16 vCPUs (Intel Xeon), summing to 14 min."]}}